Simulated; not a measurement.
{"formula": "Y2Sc", "space_group": "C2/m", "property": "altermagnetism and spin splitting", "method": {"name": "r²SCAN", "program": "dft", "known_error": "Its classing of a given order agreed with a second analysis for all 137 antiferromagnets in our tests, so it is as sure as the calculated order and structure."}, "notes": ["The remaining notes are on the crystal's structure and ground state.", "r²SCAN can give a metal moments that are too large, or that the real one lacks, and can choose the wrong order."], "caution": "The crystal's structure or ground state is in some doubt; see the notes after the results.", "structure": {"cell": {"a": 12.771, "b": 3.555, "c": 8.316, "beta": 104.11}, "sites": [["Y", "4i", 0.1338, 0, 0.0338], ["Y", "4i", 0.184, 0, 0.6365], ["Sc", "4i", 0.4696, 0, 0.6921]], "relaxed_in": "r²SCAN", "starting_structure": "a calculated one from the Alexandria database"}, "values": {"is_altermagnet": false, "largest_spin_moment_within_a_sphere_μB": 0.3}, "ground_state": {"method": "r²SCAN", "program": "dft", "energy_above_hull_meV_per_atom": 31, "magnetic_order": "antiferromagnetic", "kind_of_order_is_decided_in_this_method": false}, "notes_on_the_results": {"notes": ["In the calculated order, spins are opposed in all of the Y1–Y1 pairs at 3.33 Å and in all of the Sc–Y2 pairs at 3.39 Å. An element's sites are numbered as they come in the structure. The real crystal's pattern can be another.", "It isn't an altermagnet, since a translation takes one spin's atoms to the other's, which makes the two spins' bands the same at every k-point. None of the orders that were searched is one.", "The remaining notes are on the crystal's structure and ground state.", "The magnetic order is undecided, since the lowest states are too close to rank with confidence."]}}